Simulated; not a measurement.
{"formula": "Na4AcO4", "space_group": "C2/m", "property": "band gap", "method": {"name": "HSE06, without phonons or spin–orbit coupling", "program": "dft", "known_error": "We have no test on such magnets, and in our tests on 44 magnetic insulators of 3d metals HSE06 missed the measured gap by 0.7 eV on average."}, "notes": ["The least direct gap is taken within one spin.", "HSE06's band edges were sought on its k-mesh, at points where the ground state's bands lie at or near their edges, and where its own levels pointed to a narrower gap. So a place that symmetry doesn't fix is usually taken from those bands, and is only rough.", "HSE06 with spin–orbit coupling isn't set up here for magnets.", "Spin–orbit coupling, which is left out, may change this gap.", "Coordinates of k are in the reciprocal axes of the conventional cell.", "The remaining notes are on the crystal's structure and ground state.", "r²SCAN can give a metal moments that are too large, or that the real one lacks, and can choose the wrong order."], "caution": "The crystal's structure or ground state is in some doubt; see the notes after the results.", "structure": {"cell": {"a": 11.657, "b": 3.651, "c": 8.416, "beta": 121.84}, "sites": [["Na", "4i", 0.2028, 0, 0.8209], ["Na", "4i", 0.3694, 0, 0.6048], ["Ac", "2a", 0, 0, 0], ["O", "4i", 0.2061, 0, 0.2955], ["O", "4i", 0.4174, 0, 0.12]], "relaxed_in": "r²SCAN", "starting_structure": "a calculated one from the Alexandria database"}, "values": {"band_gap_eV": 0.53, "gap_type": "indirect", "valence_top_at": "near k = (0.01, 0.52, 0.47)", "conduction_bottom_at": "zone-boundary point k = (1, 0, 0)", "least_direct_gap_eV": 0.78, "least_direct_gap_at": "near k = (0.05, 0.48, 0.44)", "band_gap_with_spin_orbit_eV": null, "sizes_of_the_largest_moments_within_atomic_spheres_μB": {"O": 0.44}}, "ground_state": {"method": "r²SCAN", "program": "dft", "energy_above_hull_meV_per_atom": 94, "band_gap_eV": 0.0, "band_gap_with_spin_orbit_eV": 0.0, "magnetic_order": "ferromagnetic", "kind_of_order_is_decided_in_this_method": false}, "notes_on_the_results": {"notes": ["Both edges belong to the minority spin.", "The structure was relaxed as a metal's, since r²SCAN leaves it no gap.", "The remaining notes are on the crystal's structure and ground state.", "The magnetic order is undecided, since the lowest states are too close to rank with confidence.", "The crystal's carriers and moments are those of holes in its anions' p bands. A functional without exact exchange spreads such holes too far, and so can a hybrid on the same symmetric structure. A real crystal would probably trap them, on single anions or in bonds between two, and not be a magnetic metal."]}, "run_times": {"this_property": ["HSE06 single point with band energies, 2 runs (9 atoms, 108 k-points, spin-polarised): 71 s (bands at 14 k-points) and 1.9 min (bands at 12 k-points) on 16 vCPUs (Intel Xeon)."]}}